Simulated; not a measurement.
{"formula": "Sr6SnO8", "space_group": "Fm-3m", "property": "point defect", "of": {"defect": "interstitial Sn"}, "method": {"name": "r²SCAN supercell at one k-point, searched from several starting structures in PBEsol, relaxed in VASP, given its energies by single points in our DFT code, corrected for its size, and set against HSE06's band edges", "program": "VASP 6.6.1 for the supercells' structures, with our DFT code for their energies, our DFT code for the band edges and the permittivity, and pydefect 0.10.1 for the correction", "known_error": "This sort of defect wasn't checked systematically, but donors' levels deeper than 0.1 eV were 0.4 eV from measured ones on average, and anion vacancies' 0.6 eV; formation energies were 0.5 eV off for Schottky and Frenkel pairs, nearly all in halides, and a like calculation of neutral oxygen vacancies was 0.8 eV off. All those tests but the oxygen vacancies' had VASP's energies for the supercells, and not our DFT code's. The cells weren't relaxed again in our DFT code, which would usually change the energies only slightly. A capture's relaxation and emission peak are more sensitive to that."}, "notes": ["The remaining notes are on the crystal's structure and ground state.", "The gap in r²SCAN is typically 20 to 30% too narrow, by our tests."], "caution": "Some of these results are doubtful; see the notes after them.", "structure": {"cell": {"a": 10.135}, "sites": [["Sr", "24d", 0, 0.25, 0.25], ["Sn", "4a", 0, 0, 0], ["O", "8c", 0.25, 0.25, 0.25], ["O", "24e", 0.2105, 0, 0]], "relaxed_in": "r²SCAN", "starting_structure": "a calculated one, made by putting other elements into a structure from the Materials Project or the Crystallography Open Database and relaxing it with the learned potential PET-OMat"}, "values": {"host_band_gap_eV": 3.97, "stable_charges": [4, 3, 2, 0], "further_charges_may_be_stable": true, "transition_levels": [{"charges": "+4/+3", "above_valence_band_eV": null, "below_conduction_band_eV": null}, {"charges": "+3/+2", "above_valence_band_eV": 1.69, "below_conduction_band_eV": 2.28}, {"charges": "+2/0", "above_valence_band_eV": 3.55, "below_conduction_band_eV": 0.42}], "formation_energy_with_fermi_level_at_valence_band_top_eV": {"+4": null, "+3": -6.61, "+2": -4.92, "0": 2.18}, "formation_energy_with_fermi_level_in_mid_gap_eV": -0.95, "growth_for_these_energies": {"favours_the_defect": "most", "chemical_potentials_from_elements_at_0_K_eV": {"Sn": 0.0}, "in_equilibrium_with": ["the phases into which the crystal would decompose, in its place", "elemental Sn"]}, "opposite_growth": {"chemical_potentials_from_elements_at_0_K_eV": {"Sn": -4.39}, "in_equilibrium_with": ["the phases into which the crystal would decompose, in its place", "O₂ gas at 1000 K and 1 bar", "solid SrO from the Materials Project", "solid Sr₂SnO₄ from the Materials Project"], "adds_to_formation_energy_eV": 4.39}, "unpaired_electrons": {"+4": 0, "+3": 1, "+2": 0, "0": 0}, "capture_of_a_carrier": {"charge_before": 3, "captures": "electron", "zero_phonon_line_eV": 2.28, "relaxation_energy_eV": 0.93, "mean_phonon_energy_meV": 50, "huang_rhys_factor": 18.5, "classical_barrier_to_nonradiative_capture_eV": 0.49, "emission_peak_if_radiative_eV": 1.35, "emission_width_at_300_K_eV": 0.59}}, "ground_state": {"method": "r²SCAN", "program": "our DFT code", "energy_above_hull_meV_per_atom": 31, "magnetic_order": "none"}, "notes_on_the_results": {"notes": ["Charges from +4 to 0 were calculated, in a supercell of 60 atoms whose images lie 10.1 Å apart. There, at one mean-value k-point, away from Γ, VASP relaxed 20 defect structures with PBEsol, and then, with r²SCAN, the best at each charge that the defect held. A relaxation stops, often at its first step in the second functional, once it is predicted to gain under 4 meV more in the first or 8 meV in the second, and that gain is counted. One that runs out of steps may have up to 50 meV left. The size correction (after Kumagai and Oba) uses a static permittivity of 12.1.", "Aligned by the mean electrostatic potential, HSE06's valence-band top lies 0.79 eV below r²SCAN's, and its conduction-band bottom 0.28 eV above r²SCAN's, whose gap is 2.90 eV with the supercell's settings. These values leave out spin–orbit coupling, which hardly changes the ground state's gap. Unless it is said below, a deep level stays put while those edges move, so its depth changes by that edge's shift.", "The formation energies and levels are from single points in our DFT code with r²SCAN, at the same k-point, on the structures that VASP relaxed: the perfect cell's and the defect's at charges of +4, +3, +2 and 0. The elements' energies are our DFT code's too, as the chemical potentials are. The structures, the spins, the orbitals that decide which states count and the relaxation that follows a capture are VASP's. So are r²SCAN's own gap and band edges above.", "The level (+2/0) takes more than one electron at once (negative U), and there the charge +1 lies 0.27 eV higher by a hydrogen-like estimate.", "At a charge of +2, it has 3 O at 2.15 Å. At a charge of +3, with one unpaired electron and 38% of the atoms' spin on one Sn, it has 3 O at 2.05 Å, and 3 O atoms have moved 0.8 Å towards it. At a charge of +4, it has 5 O at 2.03 to 2.30 Å, and 3 O atoms have moved 0.8 to 0.9 Å towards it. At a charge of 0, it has 3 O at 2.00 to 2.18 Å, and one O atom has moved 1.0 Å towards it.", "These energies put the crystal 31 meV per atom above its competing phases of other formulas, so it is taken as level with them, which narrows the chemical potentials' range or fixes them.", "At a charge of +3 the defect can capture an electron from the conduction-band bottom, which frees 2.28 eV. The atoms then move, by 2.7 amu^½ Å in mass-weighted distance, and give 0.93 eV to phonons, so the emission peaks at 1.35 eV. Of that relaxation, 0.36 eV is the correction for the cell's size, mostly for the ions' polarisation beyond it. The motion and its forces are only those within the cell. By the forces that set off that motion, the phonons' mean energy is 50 meV, and so the Huang–Rhys factor is 18. That makes the band 0.51 eV wide at half its height in the cold, and 0.59 eV at 300 K. The two states' parabolas cross 0.49 eV up, which is the classical barrier to capture without light. Any error in HSE06's gap passes into these energies. Stiff modes rule the phonons' mean energy, so the Huang–Rhys factor is a lower bound. In our tests in GaN, this method's emission peaks were 0.15 to 0.9 eV too low.", "No run was made at a negative charge, since the search stops where PBEsol shows no level of the defect's own for more electrons, so such a state isn't ruled out.", "O₂ is taken as no richer than at 1000 K and 1 bar, and all else is at 0 K. With the Fermi level near enough to the valence-band top its energy is below zero, so it would form until it had pushed the Fermi level back.", "The size correction reaches 2.8 eV, so the energy at a charge of +4 and +3 is less sure. The charge +3 is stable by only 0.03 eV, which is within this method's error, so it may not be stable at all. Each charge's spin was chosen at a k-point that splits degenerate levels, and in PBEsol unless another came close there, so a higher one may be the true one. Only its likeliest places were calculated, so a lower one may have been missed. Only the nearest neighbours are listed, so longer bonds may be left out. HSE06 often makes so wide a gap too narrow, by a few tenths of an eV or, in the widest, by over 2 eV, so levels may lie further from one edge or both than is given, and one just inside the true gap may be missed. The edges' error also passes into the formation energies of charged states, and of those with a shallow or localised carrier.", "At one or more charges, the potentials at the distant atoms, on which the correction for the supercell's size is aligned, disagree among themselves. So that correction is unusually uncertain there, and the values that it's likeliest to spoil aren't given."]}, "run_times": {"this_property": ["Our DFT code, r²SCAN single point (15 atoms, 4×4×4 k-mesh): 11 s on 4 vCPUs (Intel Xeon 6975P-C).", "Our DFT code, HSE06 single point (15 atoms, 4×4×4 k-mesh): 19 s on 16 vCPUs (Intel Xeon 6975P-C).", "Our DFT code, r²SCAN single point with band energies (15 atoms, 4×4×4 k-mesh, bands at 4 k-points): 7 s on 4 vCPUs (Intel Xeon Platinum 8488C).", "Our DFT code, r²SCAN DFPT Γ-point phonons, permittivity and Born charges with their ground state (15 atoms, 4×4×4 k-mesh, further k-points of its own for the field's response): 35 s on 16 vCPUs (AMD EPYC).", "pydefect, finite-size charge corrections, 19 runs: 2 to 4 s each on 4 vCPUs, summing to 57 s.", "Our DFT code, r²SCAN single point, 5 runs (1 k-point): from 16 s (61 atoms, charged cell) to 28 s (61 atoms, spin-polarised, charged cell) on 4 vCPUs (Intel Xeon), summing to 95 s.", "Its runs, timed or not, include those on the perfect crystal, and any on an element, but not those behind its hull of competing phases."]}}